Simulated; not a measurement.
{"formula": "WSe2", "space_group": "P6_3/mmc", "property": "point defect", "of": {"defect": "interstitial N"}, "method": {"name": "DD-RSH-CAM supercell at one k-point, with the atoms relaxed from where r²SCAN+rVV10 left them after a search in PBEsol, and corrected for its size", "program": "VASP 6.6.1, with our DFT code for the band gap and the permittivities, and pydefect 0.10.1 for the correction", "known_error": "This sort of defect wasn't checked systematically, but donors' levels deeper than 0.1 eV were 0.4 eV from measured ones on average, and anion vacancies' 0.2 eV; those tests had no relaxation in the hybrid. This method failed a later check on impurities of many sorts, though it would have passed without the cases in Ge. It missed 6 of 24 measured levels, and we allowed at most a fifth. With each missed one put at a band edge, it was off by 19% of the gap on average, and a guess of mid-gap by 28%. That leaves out 82 more, which it hadn't settled or hadn't been run for. Of the 17 in hosts other than Ge it missed 3, and was off by 14%, against that guess's 25%."}, "notes": ["Charges from +1 to −3 were calculated, in a supercell of 54 atoms whose images lie 9.9 Å apart. There, at one mean-value k-point, away from Γ, VASP relaxed 19 defect structures with PBEsol, and then, with r²SCAN+rVV10, the best at each charge that the defect held. A relaxation stops, often at its first step in the second functional, once it is predicted to gain under 4 meV more in the first or 8 meV in the second, and that gain is counted. One that runs out of steps may have up to 50 meV left. The size correction (after Kumagai and Oba) uses a static permittivity of 6.4 to 14.6 by axis.", "Each charge's spin was chosen at a k-point that splits degenerate levels, and in PBEsol unless another came close there, so a higher one may be the true one. Only its likeliest places were calculated, so a lower one may have been missed. Only the nearest neighbours are listed, so longer bonds may be left out.", "The remaining notes are on the crystal's structure and ground state.", "The gap in r²SCAN+rVV10 is typically 20 to 30% too narrow, by our tests."], "caution": "Some of these results are doubtful; see the notes after them.", "values": {"host_band_gap_eV": 1.52, "stable_charges": [1, 0, -1], "transition_levels": [{"charges": "+1/0", "above_valence_band_eV": 0.17, "below_conduction_band_eV": 1.34}, {"charges": "0/-1", "above_valence_band_eV": 0.78, "below_conduction_band_eV": 0.74}], "capture_of_a_carrier": {"charge_before": -1, "captures": "hole", "zero_phonon_line_eV": 0.78, "relaxation_energy_eV": 0.09, "mean_phonon_energy_meV": 30, "huang_rhys_factor": 3.1, "classical_barrier_to_nonradiative_capture_eV": 1.22, "emission_peak_if_radiative_eV": 0.68, "emission_width_at_300_K_eV": 0.17}}, "structure": {"cell": {"a": 3.3, "c": 13.149}, "sites": [["W", "2c", "1/3", "2/3", 0.25], ["Se", "4f", "1/3", "2/3", 0.6233]], "relaxed_in": "r²SCAN+rVV10", "starting_structure": "a measured one from the Crystallography Open Database"}, "ground_state": {"method": "r²SCAN+rVV10", "program": "our DFT code", "energy_above_hull_meV_per_atom": 0, "magnetic_order": "none"}, "notes_on_the_results": {"notes": ["VASP then relaxed the perfect cell and five of the defect's structures in DD-RSH-CAM, on the same lattice but without dispersion forces. The perfect cell's atoms moved by up to 0.03 Å, which gained 0.22 eV, and the defect's structures were given the same moves beforehand. The valence-band top is the perfect cell's highest level, moved by r²SCAN's step from its k-point to the true top. The gap of 1.52 eV is DD-RSH-CAM's by our DFT code on r²SCAN's structure, plus the 0.02 eV by which relaxing widened it at the cell's k-point. These values leave out spin–orbit coupling, which narrows the ground state's gap by 0.08 eV. DD-RSH-CAM's share of exact exchange falls from 100% at short range to 8% at long range, which is the inverse of the crystal's electronic permittivity, and is half way between at 0.4 Å. Where a band edge is made of d levels whose shell isn't full, DD-RSH-CAM's gap can be far too wide: by 1 to 3 eV in the monoxides from MnO to NiO (Liu et al., 2020, J. Phys.: Condens. Matter 32, 015502). In our tests it is 0.7 eV too wide in TiO₂, whose shell is empty, and in LiCoO₂, whose cobalt has no moment, it is 6.5 eV where HSE06 gives 4.2.", "With r²SCAN+rVV10, VASP also ran the states that are stable or nearly so in a larger supercell, of 114 atoms whose images lie 14.4 Å apart, but at a charge of +1, a carrier that was held in the first cell didn't stay localised there. So they all keep the first cell's energies, of which that state's is less sure than usual.", "As the Fermi level rises through the gap, the defect's charge goes from +1 to 0, then −1. (+1/0) lies 0.17 eV above the valence-band top and 1.34 eV below the conduction-band bottom. (0/−1) lies 0.78 eV above the valence-band top and 0.74 eV below the conduction-band bottom.", "Counting from the valence-band top, the study from r²SCAN+rVV10's energies, in HSE06's gap of 1.5 eV, has (+1/0) at 0.10 eV; (0/−1) at 0.65 eV. That puts (+1/0) 1.40 eV and (0/−1) 0.85 eV below HSE06's conduction-band bottom.", "At a charge of −1, it has 1 Se at 1.85 Å and 3 W at 2.09 Å, and one Se atom has moved 1.0 Å away from it. At a charge of 0, with one unpaired electron and 51% of the atoms' spin on one Se, it has 1 Se at 1.84 Å and 3 W at 2.08 to 2.12 Å, and one Se atom has moved 1.0 Å away from it. At a charge of +1, it has 1 Se at 1.83 Å and 3 W at 2.05 to 2.11 Å, and one Se atom has moved 1.0 Å away from it.", "The defect's own relaxation in DD-RSH-CAM gained 0.00 eV at +1, 0.00 eV at 0, 0.01 eV at −1, 0.07 eV at −2 and 0.57 eV at −3.", "At a charge of −1 the defect can capture a hole from the valence-band top, which frees 0.78 eV. The atoms then move, by 2.7 amu^½ Å in mass-weighted distance, and give 0.09 eV to phonons, so the emission peaks at 0.68 eV. By the forces that set off that motion, the phonons' mean energy is 30 meV, and so the Huang–Rhys factor is 3.1. That makes the band 0.13 eV wide at half its height in the cold, and 0.17 eV at 300 K. The two states' parabolas cross 1.2 eV up, which is the classical barrier to capture without light. Any error in DD-RSH-CAM's gap passes into these energies. Stiff modes rule the phonons' mean energy, so the Huang–Rhys factor is a lower bound. This hybrid's light wasn't checked against measurement.", "The functionals r²SCAN+rVV10, HSE06 and DD-RSH-CAM agree that this defect can turn positive (a donor level) or negative (an acceptor level), and that it is stable at a charge of +1, 0 and −1. A level counts here however deep it is, and needn't dope the crystal. Of the levels that can be compared, (0/−1) differs most: r²SCAN+rVV10, HSE06 and DD-RSH-CAM put it 43%, 49% and 51% of the way up their gaps, and differ by 8% of the gap. These results aren't independent: each hybrid starts from r²SCAN+rVV10's structures and spins and tries no other charge, and r²SCAN+rVV10 takes HSE06's band edges.", "Across a series of dopants between the atoms in this crystal, r²SCAN+rVV10, HSE06 and DD-RSH-CAM mostly agree on the trend of the levels that all three give as values. Among 8 dopants, 18 pairs of those levels have the same charges and lie at least 5% of the gap apart in some functional, and all three put 17 of these pairs in the same order. That leaves out any level that one of them doesn't settle, on which they may agree less. On whether a dopant can turn positive, negative, both or neither anywhere in the gap, they agree for 10 of the 11 whose stable charges all three give."]}, "run_times": {"this_property": ["Our DFT code, r²SCAN DFPT permittivity and Born charges with their ground state (6 atoms, 128 k-points, further k-points of its own for the field's response): 41 s on 4 vCPUs (Intel Xeon).", "Our DFT code, RPA@r²SCAN dielectric matrix at one q-point with its ground state (6 atoms, 9 k-points, 1,113 empty bands, 150 eV screening cutoff): 21 s on 16 vCPUs (Intel Xeon).", "Our DFT code, DD-RSH-CAM single point (6 atoms, 128 k-points): 33 s on 16 vCPUs (Intel Xeon).", "Our DFT code, DD-RSH-CAM's screened stand-in single point with band energies (6 atoms, 128 k-points, bands at 3 k-points): 23 s on 16 vCPUs (AMD EPYC).", "Our DFT code, r²SCAN single point, 2 runs (6 atoms): 4 s (363 k-points) and 6 s (98 k-points) on 4 vCPUs.", "Our DFT code, r²SCAN single point with band energies, 3 runs (6 atoms): from 4 s (98 k-points, bands at 27 k-points) to 15 s (243 k-points, bands at 4 k-points) on 4 vCPUs, summing to 28 s.", "Our DFT code, HSE06 single point with band energies (6 atoms, 128 k-points, bands at 3 k-points): 21 s on 16 vCPUs (AMD EPYC).", "Our DFT code, r²SCAN DFPT Γ-point phonons, permittivity and Born charges with their ground state (6 atoms, 128 k-points, further k-points of its own for the field's response): 44 s on 4 vCPUs (AMD EPYC 9R45).", "pydefect, finite-size charge corrections, 28 runs: 2 to 3 s each on 4 vCPUs (AMD EPYC), summing to 70 s.", "Its runs, timed or not, include those on the perfect crystal, and the semilocal search for the defect's structures."]}}